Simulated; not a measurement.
{"formula": "MnSc2O4", "space_group": "Fd-3m", "property": "band gap", "method": {"name": "HSE06, without phonons or spin–orbit coupling", "program": "dft", "known_error": "We have no test on such salts of divalent manganese, and in our tests on ten ionic halides without moments, to which it gave 4 to 6 eV, HSE06 was 1.1 to 2.6 eV narrower than the measured band gap."}, "notes": ["Excitations within a partly filled d shell can absorb light far below this gap.", "Coordinates of k are in the reciprocal axes of the conventional cell.", "The remaining notes are on the crystal's structure and ground state.", "r²SCAN+U can choose the wrong magnetic order, or give one to a crystal that really has none."], "structure": {"origin_choice": 2, "cell": {"a": 8.842}, "sites": [["Mn", "8a", 0.125, 0.125, 0.125], ["Sc", "16d", 0.5, 0.5, 0.5], ["O", "32e", 0.2614, 0.2614, 0.2614]], "relaxed_in": "r²SCAN+U (U = 1.7 eV on Mn)", "starting_structure": "a calculated one from the Open Quantum Materials Database"}, "values": {"band_gap_eV": 4.61, "gap_type": "direct", "valence_top_at": "Γ", "conduction_bottom_at": "Γ", "least_direct_gap_eV": 4.61, "sizes_of_the_largest_moments_within_atomic_spheres_μB": {"Mn": 4.14}}, "ground_state": {"method": "r²SCAN+U", "program": "dft", "energy_above_hull_meV_per_atom": 0, "band_gap_eV": 3.5, "magnetic_order": "antiferromagnetic"}, "notes_on_the_results": {"notes": ["The valence bands are as high at a point near k = (0.2, 0.2, 0), to within 0.01 eV."]}, "run_times": {"this_property": ["HSE06 single point with band energies (14 atoms, 3×3×3 k-mesh, bands at 4 k-points, spin-polarised): 28 s on 16 vCPUs (AMD EPYC)."]}}